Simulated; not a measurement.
{"formula": "Li7N2Br", "space_group": "Cmmm", "property": "Bader charges", "method": {"name": "r²SCAN, with Bader's analysis of the density", "program": "our DFT code", "known_error": "In our tests on over 100 crystals, our DFT code's and VASP's mean charges of an element differed by 0.01 e in the median, and by about 0.3 e at most, in perchlorates, where our DFT code's match a calculation with all the electrons."}, "notes": ["A Bader charge is not an oxidation state: in a salt it's usually smaller, and in an alloy it also counts how the atoms share the space.", "Our own script averages the atoms' charges, and gives any maximum of the density on a bond between two like atoms of a non-metal or metalloid to those atoms.", "The remaining notes are on the crystal's structure and ground state.", "The gap in r²SCAN is typically 20 to 30% too narrow, by our tests."], "values": {"mean_charges_e": {"Li": 0.86, "N": -2.49, "Br": -1.03}, "mean_basin_volumes_Å3": {"Li": 3.7, "N": 31.8, "Br": 41.2}}, "structure": {"cell": {"a": 6.413, "b": 10.597, "c": 3.849}, "sites": [["Li", "2a", 0, 0, 0], ["Li", "4j", 0, 0.1876, 0.5], ["Li", "8p", 0.1911, 0.3423, 0], ["N", "4i", 0, 0.1863, 0], ["Br", "2c", 0.5, 0, 0.5]], "relaxed_in": "r²SCAN", "starting_structure": "a calculated one from the Alexandria database"}, "ground_state": {"method": "r²SCAN", "program": "our DFT code", "energy_above_hull_meV_per_atom": 4, "magnetic_order": "none"}, "run_times": {"this_property": ["Our DFT code, r²SCAN single point with Bader charges (10 atoms, 288 k-points): 7 s on 4 vCPUs (Intel Xeon)."]}}